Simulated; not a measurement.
{"step": "SiH2N(CH3)2* → SiHN(CH3)2* + H*", "face": "CoSi₂(110)", "about": "Part of a network of reactions for the thermal atomic layer deposition of CoSi2 on itself. The slab was cut from the crystal at rev-vdW-DF2's lattice (a = 5.349 Å), and is 7.6 Å thick, with its lowest 60% of atoms held and Co and Si outermost. In rev-vdW-DF2 its surface energy is 16% above that of the lowest face that was tried, (111), at chemical potentials midway between those of the film's equilibria with its two neighbouring solids. In rev-vdW-DF2's tests of this slab with Cl, CO and an adatom, a finer k-mesh than the energies' moved an energy of adsorption by up to 0.03 eV (1.8%), a wider cell (where the site was the same) by 0.02 eV (1.3%), and more held layers by 0.03 eV (1.8%), where the percentages are of those energies' mean size.", "method": "Plane-wave PAW DFT in our DFT code. rev-vdW-DF2 made the structures and vibrations, from starts that learned potentials proposed, and r²SCAN+rVV10, optB88-vdW and RPBE are single points on those structures. optB88-vdW is close kin to rev-vdW-DF2, so their agreement shows little, and RPBE has no dispersion, so it binds large fragments too weakly. A star marks what is adsorbed. Each fragment is alone in its cell on a clean face, where a film that grows is crowded and rough. Energies are electronic, with no zero-point energy unless they say so. The slab is Co30Si60, with its lowest 54 atoms held, in a cell of 1.21 nm² by 25 Å, with a dipole correction. Its k-mesh is 2×2 shifted for structures and 3×3 shifted for energies, which are extrapolated from a Gaussian smearing of 0.2 eV. Each energy had a search for lower electronic states. rev-vdW-DF2's also tested for a magnet, and the other methods have spin only where it found one. Wavenumbers are with the slab held still, so by the reduced mass the stretch of a bond to one of its atoms is too low, by up to about half where that atom is much the lighter. Reactants and products are each at their lowest found, and apart, from runs that aren't among those timed here. Atoms count as bonded within 1.22 times the sum of their covalent radii plus 0.1 Å, and hollows of different stacking aren't told apart.", "search": "The learned potential PET-MAD began 18 scans and 40 guesses with the bonds half made, and refined the lowest, which it also tried at 24 other places. Another learned potential climbed from 32 copies of the lowest tops. DFT tried 4 of the lowest paths, and a lower one may exist. Moves between sites and conformers are taken to be faster than the step. One calculator jumped between all these structures, which is the likely cause of any warning on its trajectory's energy.", "known_errors": ["Against 15 barriers of small molecules on Ru, Rh, Ir and NiAl, derived from measurements (three are those of functionals that match molecular beams, one of them RPBE), the mean absolute error was 0.41 eV (46% of the mean size) in rev-vdW-DF2, 0.50 (55%) in r²SCAN+rVV10, 0.35 (39%) in optB88-vdW and 0.16 (18%) in RPBE. On average rev-vdW-DF2 put the 7 from the gas 0.56 eV (77%) too low, the 5 splittings on the surface 0.29 eV (31%) too low and the 3 recombinations 0.28 eV (22%) too high. In rev-vdW-DF2, 29 differences between them of over 0.2 eV (0.87 on average) were 58% off, and 86% had the right sign. So rev-vdW-DF2 missed our pass mark (0.2 eV and 25%, with differences under 50% off and 85% right in sign). RPBE met it. Trends between faces are barely tested. No measured case had a halogen, a precursor or a large ligand, or was on Mo or a silicide.", "A random 162 steps were searched again on PET-MAD alone, about three times as hard and from another seed. In rev-vdW-DF2 its top was over 0.1 eV lower (about 14% of a typical barrier) in 24, and that much higher in 11. Only 10 of the lower ones were converged saddles that lead to the products, and those were at most 0.5 eV lower.", "As a test of the program alone, VASP made r²SCAN+rVV10 single points on the same structures for 1099 steps of smaller fragments without spin. Its barriers differed from our DFT code's by a mean 0.004 eV (0.6% of their mean size), and by at most 0.03."], "outcome": "The top is a saddle that was converged on DFT's forces, with a negative curvature along its mode. DFT relaxations from its two sides gave the structures before and after it. Those could stop at 0.05 eV/Å, so either may be a shelf and no true minimum.", "top_above_the_reactants_eV": {"rev-vdW-DF2": 0.11, "r²SCAN+rVV10": 0.08, "optB88-vdW": 0.15, "RPBE": -0.27, "range": "0.42 eV, 275% of their mean size (0.07 eV without RPBE)"}, "reaction_energy_eV": {"rev-vdW-DF2": 0.04, "r²SCAN+rVV10": -0.06, "optB88-vdW": 0.09, "RPBE": -0.33, "range": "0.42 eV, 323% of their mean size (0.15 eV without RPBE)", "signs": "differ"}, "rates": {"about": "By transition-state theory, at kT/h over the highest in free energy of the top and the two sides, with no tunnelling, diffusion or count of equivalent paths. Where two fragments meet, a constant is per site, and is to be multiplied by both coverages. The adsorbate's atoms vibrate harmonically on a rigid slab, with imaginary modes and those under 50 cm⁻¹ raised to that, which understates the entropy of what is loosely bound.", "°C": [200, 300, 400], "forward": "In every method its free energy only falls, so it's at the theory's ceiling of kT/h, about 1e13 per s.", "backward": {"rev-vdW-DF2_zero_point_change_to_the_top_eV": -0.04, "rev-vdW-DF2_prefactor_over_the_top_at_300_°C_per_s": "7.6e+12", "log10_rate_constant_per_s": {"rev-vdW-DF2": [11.8, 11.8, 11.9], "r²SCAN+rVV10": [10.7, 10.9, 11.1], "optB88-vdW": [12.3, 12.3, 12.3], "RPBE": [7.8, 8.6, 9.1], "range": [4.5, 3.7, 3.2], "range_without_RPBE": [1.6, 1.4, 1.2]}}}, "in_rev-vdW-DF2": {"apart": {"SiH2N(CH3)2*": "N to 1 Si; Si to 1 Co and 1 Si", "SiHN(CH3)2*": "Si to 1 Co and 2 Si", "H*": "H to 1 Co and 1 Si"}, "along_the_path": {"before": {"eV_against_the_top_on_the_structures_mesh": -0.08, "parting_Si10–H11_Å": 1.7, "bonded": "Si to 1 Co and 1 Si; H to 1 Co"}, "top": {"eV_against_the_top_on_the_structures_mesh": 0.0, "parting_Si10–H11_Å": 2.18, "bonded": "Si to 1 Co and 1 Si; H to 1 Co"}, "after": {"eV_against_the_top_on_the_structures_mesh": -0.06, "parting_Si10–H11_Å": 2.74, "bonded": "Si to 1 Co and 1 Si; H to 1 Co and 1 Si"}}, "at_the_top": {"bonds_to_the_slab_Å": {"Si10–Co(s)": [2.21], "Si10–Si(s)": [2.45], "H11–Co(s)": [1.53]}, "own_bonds_Å": {"C1–N5": 1.45, "N5–C6": 1.46, "N5–Si10": 1.72, "Si10–H12": 1.49}, "bader_charge_e": 0.2, "bader_charges_e": {"C1": 0.34, "N5": -1.44, "C6": 0.35, "Si10": 1.73}, "work_function_eV": {"clean": 5.09, "with_it": 4.37}, "d_band_centre_of_the_bonded_atoms_when_clean_eV": -1.17, "largest_move_of_a_slab_atom_Å": 0.17, "wavenumbers_cm-1": "405i 43 47 72 133 157 201 214 235 294 371 413 443 531 668 828 980 1048 1079 1123 1161 1267 1394 1417 1422 1435 1441 1465 1822 2136 2886 2896 2937 2943 3009 3025", "structure_Å": "C1 0.00 0.00 3.51; H2 0.74 -0.13 2.71; H3 0.52 -0.11 4.48; H4 -0.40 1.03 3.45; N5 -1.06 -0.99 3.39; C6 -1.96 -0.99 4.54; H7 -2.46 -0.01 4.65; H8 -1.40 -1.19 5.47; H9 -2.73 -1.76 4.43; Si10 -1.46 -1.85 1.96; H11 0.63 -2.12 1.44; H12 -2.48 -2.83 2.44; Co(s) -0.18 -1.94 0.16; Si(s) -2.16 -0.51 0.03"}}, "notes": ["In RPBE the top lies below the reactants or the products, so the barrier is only the rise to the higher of those."], "run_times": ["a search for a fragment's poses with the learned potential PET-MAD (102 atoms): 676 s on 16 vCPUs (AMD EPYC).", "a search for a step's saddles with the learned potential PET-MAD (102 atoms): 1,946 s on 16 vCPUs (AMD EPYC).", "rev-vdW-DF2 search for a saddle and its ends in our DFT code, with the learned potential PET-MAD choosing the steps, 2 runs (102 atoms): 810 to 1,200 s each on 16 vCPUs (AMD EPYC, Intel Xeon).", "rev-vdW-DF2 relaxation of a slab in our DFT code (90 atoms): 25 s on 16 vCPUs (AMD EPYC).", "rev-vdW-DF2 single point on a slab in our DFT code, with a search for lower electronic states, 3 runs (90 to 102 atoms): 59 to 525 s each on 16 vCPUs (AMD EPYC, Intel Xeon).", "r²SCAN+rVV10 single point on a slab in our DFT code, with a search for lower electronic states, 2 runs (90 to 102 atoms): 132 to 193 s each on 16 vCPUs (AMD EPYC).", "optB88-vdW single point on a slab in our DFT code, with a search for lower electronic states, 2 runs (90 to 102 atoms): 74 to 154 s each on 16 vCPUs (AMD EPYC, Intel Xeon).", "RPBE single point on a slab in our DFT code, with a search for lower electronic states, 2 runs (90 to 102 atoms): 38 to 58 s each on 16 vCPUs (AMD EPYC, Intel Xeon).", "searches for saddles and their ends with a learned potential, and not DFT (102 atoms): 20 s on one shared H100.", "rev-vdW-DF2 force constants of an adsorbate by finite differences in our DFT code, 2 runs (102 atoms): 622 to 1,047 s each on 16 vCPUs (AMD EPYC, Intel Xeon)."]}